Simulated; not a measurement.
{"formula": "Rb4Ce3SbSe8", "space_group": "R-3m", "property": "electric field gradients and quadrupole couplings", "method": {"name": "r²SCAN+rVV10", "program": "dft", "known_error": "In our tests on 74 crystals, none a known magnet or with a U, 83 quadrupole couplings lay typically 10% from the measured ones, but small ones can be far off, and in four salts with nearly degenerate d orbitals Fe's Mössbauer splittings were mostly 1.6 to 3 times too large."}, "notes": ["The gradients are for atoms at rest. Vzz is the tensor's principal value of largest size. A coupling is the size of eQVzz/h, for the isotope's tabulated quadrupole moment Q (Stone, IAEA, INDC(NDS)-0833, 2021). A site's number counts its element's sites in the structure's order.", "Spin–orbit coupling is left out, which can move the gradients at and beside Ce and Sb. In our tests it moved some heavy elements' by next to nothing, and Bi's in Bi₂Se₃ by over half.", "The gradients are those of the magnetic state, whose order, uneven filling of the orbitals or slight distortion can give a site a gradient or an asymmetry that the structure's symmetry forbids. Where it makes a site's atoms differ, the largest is given. An NQR line leaves out the hyperfine field of that order, which would split it.", "The remaining notes are on the crystal's structure and ground state.", "r²SCAN leaves the 4f electron of trivalent Ce at the Fermi level, which can make an insulator a metal. A partly filled 4f shell has several states in r²SCAN, and a calculation can end in one that is up to 0.1 eV per atom above the lowest.", "r²SCAN+rVV10 can choose the wrong magnetic order, or give one to a crystal that really has none."], "caution": "The crystal's structure or ground state is in some doubt; see the notes after the results.", "structure": {"cell": {"a": 8.708, "c": 23.624}, "sites": [["Rb", "3a", 0, 0, 0], ["Rb", "9e", 0.5, 0, 0], ["Ce", "9d", 0.5, 0, 0.5], ["Sb", "3b", 0, 0, 0.5], ["Se", "6c", 0, 0, 0.2347], ["Se", "18h", 0.1632, 0.8368, 0.567]], "relaxed_in": "r²SCAN+rVV10", "starting_structure": "a calculated one from the Alexandria database"}, "values": {"sites": {"Rb1": {"Vzz_1e21_V_per_m2": -3.61, "asymmetry": 0.0, "isotope": "87Rb", "quadrupole_coupling_size_MHz": 11.7, "highest_NQR_line_MHz": 5.83}, "Rb2": {"Vzz_1e21_V_per_m2": -4.63, "asymmetry": 0.15, "isotope": "87Rb", "quadrupole_coupling_size_MHz": 15.0, "highest_NQR_line_MHz": 7.51}, "Ce": {"Vzz_1e21_V_per_m2": null}, "Sb": {"Vzz_1e21_V_per_m2": -3.23, "asymmetry": 0.0, "Vzz_axis": "along c", "isotope": "121Sb", "quadrupole_coupling_size_MHz": 42.5, "highest_NQR_line_MHz": 12.7}, "Se1": {"Vzz_1e21_V_per_m2": 0.87, "asymmetry": 0.01}, "Se2": {"Vzz_1e21_V_per_m2": 17.1, "asymmetry": 0.03}}}, "ground_state": {"method": "r²SCAN+rVV10", "program": "dft", "energy_above_hull_meV_per_atom": 14, "magnetic_order": "ferrimagnetic", "kind_of_order_is_decided_in_this_method": false}, "notes_on_the_results": {"notes": ["In 10²¹ V/m², Vzz comes out as +4.4 (asymmetry 0.16) at Ce. That isn't given as a value, since the f shell may be partly filled, and this calculation can't be relied on for which of its orbitals are filled.", "By Löwdin's projections, Sb's p orbital along the axis of Vzz holds 0.80 electrons, and the two across it 0.76 each on average. These counts move charge from anions to cations, so they compare only between sites with like neighbours, and to about 0.03 electron. In our tests an imbalance of under 0.2 electron followed the gradient poorly.", "The remaining notes are on the crystal's structure and ground state.", "The magnetic order is undecided, since the lowest states are too close to rank with confidence.", "Beside the open 4f shell of trivalent Ce, the gap in r²SCAN+rVV10 usually opens at the 4f levels, and one of this size was typically a third of HSE06's in our tests."]}, "run_times": {"this_property": ["r²SCAN+rVV10 single point with electric field gradients (16 atoms, 108 k-points, spin-polarised): 4.8 min on 16 vCPUs (Intel Xeon).", "r²SCAN+rVV10 single point (16 atoms, 108 k-points, spin-polarised): 4.2 min on 16 vCPUs (Intel Xeon).", "Together these used 2.4 vCPU-hours."]}}